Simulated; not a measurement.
{"series": "CHC(O)CHC(C)O* + O* → CC(O)CHC(C)O* + OH*, on the clean faces of conductors", "what_changes": "the face", "about": "These values are gathered from the members' own records, and the series may have further members that aren't given here. A pair of members is compared in the methods that have both. The methods disagree on it if two put it in opposite orders, each by more than any stated margin, and it's otherwise too close to tell if one is within that margin. Signs are counted likewise. A percentage is null where the mean size is within the margin. Agreement between methods doesn't show that they're right.", "quantities": [{"quantity": "the reaction's energy, in eV", "methods_and_checks": ["Plane-wave PAW DFT. rev-vdW-DF2 made the structures and vibrations, from starts that learned potentials proposed, and r²SCAN+rVV10, optB88-vdW and RPBE are single points on those structures. optB88-vdW is close kin to rev-vdW-DF2, so their agreement shows little, and RPBE has no dispersion, so it binds large fragments too weakly. A star marks what is adsorbed. Each fragment is alone in its cell on a clean face, where a film that grows is crowded and rough. Energies are electronic, with no zero-point energy unless they say so. Against 9 binding energies of H, O and small molecules on Ru, Rh and Ir, derived from measurements, the mean absolute error was 0.33 eV (29% of the mean size) in rev-vdW-DF2, 0.49 (43%) in r²SCAN+rVV10, 0.33 (29%) in optB88-vdW and 0.29 (25%) in RPBE. In rev-vdW-DF2, all of them were too strong. RPBE's error is mostly that of NH₃ and two alkanes, which it binds too weakly or not at all. In rev-vdW-DF2, 7 differences between them of over 0.2 eV (0.61 on average) were 25% off, and 100% had the right sign. So rev-vdW-DF2 missed our pass mark (0.2 eV and 25%, with differences under 50% off and 85% right in sign). Trends between faces are barely tested. No measured case had a halogen, a precursor or a large ligand, or was on Mo or a compound."], "members": [{"member": "Mo(111)", "rev-vdW-DF2": 0.72, "r²SCAN+rVV10": 0.71, "optB88-vdW": 0.79, "RPBE": 0.68}, {"member": "Rh(211)", "rev-vdW-DF2": -0.7, "r²SCAN+rVV10": -0.79, "optB88-vdW": -0.62, "RPBE": -0.77}], "agreement": {"margin": 0.05, "all methods but RPBE": {"on_each_member's_sign": {"agree": 2, "disagree": 0}, "on_each_pair's_order": {"agree": 1, "disagree": 0}}, "all methods": {"on_each_member's_sign": {"agree": 2, "disagree": 0}, "on_each_pair's_order": {"agree": 1, "disagree": 0}}, "r²SCAN+rVV10 against rev-vdW-DF2": {"on_each_member's_sign": {"agree": 2, "disagree": 0}, "on_each_pair's_order": {"agree": 1, "disagree": 0}, "mean_difference": -0.05, "mean_absolute_difference_as_percent_of_the_mean_size": 7.0, "mean_absolute_difference_in_changes_between_members_as_percent_of_their_mean_size": 5.6}, "optB88-vdW against rev-vdW-DF2": {"on_each_member's_sign": {"agree": 2, "disagree": 0}, "on_each_pair's_order": {"agree": 1, "disagree": 0}, "mean_difference": 0.075, "mean_absolute_difference_as_percent_of_the_mean_size": 10.6, "mean_absolute_difference_in_changes_between_members_as_percent_of_their_mean_size": 0.7}, "RPBE against rev-vdW-DF2": {"on_each_member's_sign": {"agree": 2, "disagree": 0}, "on_each_pair's_order": {"agree": 1, "disagree": 0}, "mean_difference": -0.055, "mean_absolute_difference_as_percent_of_the_mean_size": 7.7, "mean_absolute_difference_in_changes_between_members_as_percent_of_their_mean_size": 2.1}}}, {"quantity": "the barrier, as the rise from the reactants to the highest of them, the top and the products, in eV", "methods_and_checks": ["Plane-wave PAW DFT. rev-vdW-DF2 made the structures and vibrations, from starts that learned potentials proposed, and r²SCAN+rVV10, optB88-vdW and RPBE are single points on those structures. optB88-vdW is close kin to rev-vdW-DF2, so their agreement shows little, and RPBE has no dispersion, so it binds large fragments too weakly. A star marks what is adsorbed. Each fragment is alone in its cell on a clean face, where a film that grows is crowded and rough. Energies are electronic, with no zero-point energy unless they say so. Against 15 barriers of small molecules on Ru, Rh, Ir and NiAl, derived from measurements (three are those of functionals that match molecular beams, one of them RPBE), the mean absolute error was 0.41 eV (46% of the mean size) in rev-vdW-DF2, 0.50 (55%) in r²SCAN+rVV10, 0.35 (39%) in optB88-vdW and 0.16 (18%) in RPBE. On average rev-vdW-DF2 put the 7 from the gas 0.56 eV (77%) too low, the 5 splittings on the surface 0.29 eV (31%) too low and the 3 recombinations 0.28 eV (22%) too high. In rev-vdW-DF2, 29 differences between them of over 0.2 eV (0.87 on average) were 58% off, and 86% had the right sign. So rev-vdW-DF2 missed our pass mark (0.2 eV and 25%, with differences under 50% off and 85% right in sign). RPBE met it. Trends between faces are barely tested. No measured case had a halogen, a precursor or a large ligand, or was on Mo or a silicide."], "members": [{"member": "Mo(111)", "rev-vdW-DF2": 1.18, "r²SCAN+rVV10": 1.23, "optB88-vdW": 1.22, "RPBE": 1.08}, {"member": "Rh(211)", "rev-vdW-DF2": 1.24, "r²SCAN+rVV10": 1.25, "optB88-vdW": 1.3, "RPBE": 1.44}], "agreement": {"margin": 0.05, "all methods but RPBE": {"on_each_member's_sign": {"agree": 2, "disagree": 0}, "on_each_pair's_order": {"agree": 0, "disagree": 0, "too_close_to_tell": 1}}, "all methods": {"on_each_member's_sign": {"agree": 2, "disagree": 0}, "on_each_pair's_order": {"agree": 0, "disagree": 0, "too_close_to_tell": 1}}, "r²SCAN+rVV10 against rev-vdW-DF2": {"on_each_member's_sign": {"agree": 2, "disagree": 0}, "on_each_pair's_order": {"agree": 0, "disagree": 0, "too_close_to_tell": 1}, "mean_difference": 0.03, "mean_absolute_difference_as_percent_of_the_mean_size": 2.5, "mean_absolute_difference_in_changes_between_members_as_percent_of_their_mean_size": 66.7}, "optB88-vdW against rev-vdW-DF2": {"on_each_member's_sign": {"agree": 2, "disagree": 0}, "on_each_pair's_order": {"agree": 1, "disagree": 0}, "mean_difference": 0.05, "mean_absolute_difference_as_percent_of_the_mean_size": 4.1, "mean_absolute_difference_in_changes_between_members_as_percent_of_their_mean_size": 33.3}, "RPBE against rev-vdW-DF2": {"on_each_member's_sign": {"agree": 2, "disagree": 0}, "on_each_pair's_order": {"agree": 1, "disagree": 0}, "mean_difference": 0.05, "mean_absolute_difference_as_percent_of_the_mean_size": 12.4, "mean_absolute_difference_in_changes_between_members_as_percent_of_their_mean_size": 500.0}}}]}